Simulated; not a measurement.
{"formula": "TaB2", "space_group": "P6/mmm", "property": "relaxed structure and ground state", "method": {"name": "revPBE", "program": "dft", "in_general": "The crystal is relaxed with density functional theory in a plane-wave PAW code, using revPBE, a GGA functional, with spin. DFT starts from a learned potential's guess (PET-MAD or PET-OMat) where that lies near the starting structure, and from the starting structure too where the guess goes far. A few collinear magnetic orders are tried wherever a moment survives, and the relaxation keeps the starting symmetry unless such an order lowers it. All this is at 0 K, for perfectly ordered crystals, without zero-point energy, spin–orbit coupling, a Hubbard U or long-range dispersion forces."}, "structure": {"cell": {"a": 3.111, "c": 3.335}, "sites": [["Ta", "1a", 0, 0, 0], ["B", "2d", "1/3", "2/3", 0.5]], "relaxed_in": "revPBE", "starting_structure": "a measured one from the Crystallography Open Database", "before_relaxation": {"space_group": "P6/mmm", "cell": {"a": 3.098, "c": 3.24}, "sites": [["Ta", "1a", 0, 0, 0], ["B", "2d", "1/3", "2/3", 0.5]]}}, "values": {"volume_Å3_per_atom": 9.32, "density_g_per_cm3": 12.03, "formation_energy_eV_per_atom": -0.64, "band_gap_eV": 0.0, "magnetic_order": "none"}, "measured": ["Measured at an unlisted temperature: a = 3.098 Å and c = 3.240 Å (Rieger et al., Monatshefte für Chemie - Chemical Monthly, 1965; COD 1510838). The relaxed volume is 3.8% larger."], "notes_on_the_results": {"notes": ["Relaxed TaB₂: space group P6/mmm, 3 atoms in the primitive cell, 9.32 Å³ per atom, 12.03 g/cm³", "Neighbours: Ta has 12 B at 2.45 Å and 8 Ta (6 at 3.11 and 2 at 3.33 Å). B has 3 B at 1.80 Å and 6 Ta at 2.45 Å.", "Formation energy: −0.640 eV per atom, from bcc Ta (space group Im-3m) and α-rhombohedral B (space group R-3m).", "Magnetism: no moments. No lower state came from starting with parallel spins.", "Band gap (revPBE): none, so it is a metal. The density of states at the Fermi level, averaged over about 0.1 eV, is 0.34 per eV per atom."]}, "run_times": {"this_calculation": ["revPBE single point, 4 runs (3 atoms): from 1 s (11×11×11 k-mesh, light settings) to 2 s (11×11×11 k-mesh, spin-polarised, light settings) on 4 vCPUs (Intel Xeon), summing to 6 s.", "revPBE relaxation, 2 runs (3 atoms, 5 steps): 3 s (1,584 k-points) and 12 s (8,820 k-points) on 4 vCPUs (Intel Xeon).", "revPBE single point with band energies (3 atoms, 2,028 k-points, bands at 540 k-points): 2 s on 4 vCPUs (Intel Xeon).", "Together these used 92 vCPU-seconds."]}}